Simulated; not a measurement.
{"film": "amorphous SnO₂", "defect": "an oxygen vacancy", "series": "Oxygen vacancies in amorphous SnO₂, from site to site", "method": "Plane-wave PAW DFT in our DFT code, at the one k-point (¼, ¼, ¼) and at the film's own fixed lattice. r²SCAN found the structures, with the middle of a smooth cutoff at 330 eV in the searches and then at 540 eV. HSE06, DD-PBE0 and HISS are single points at those structures, at 510 eV. DD-PBE0 has 1/ε∞ = 0.259 of exact exchange, by the film's calculated ε∞, and HISS is a double range-separated hybrid. An even number of electrons was relaxed without spin, and then tested for a lower magnetic state in r²SCAN, but in the hybrids only at saddles with a narrow gap. \"HSE06, relaxed\" is no single point, but has each structure converged again in HSE06. At each charge DFT relaxed starting structures about the site, and for a full shell that stayed there a learned potential proposed more. The lowest form at the site was taken, which needn't be the lowest in the cell. Where hops were searched, it then settled, step by step, into any lower minimum that it reaches with its electrons kept, either over less than 0.2 eV or, if that minimum is no hop away, by a way no higher than its lowest hop. Values are for the settled form unless they say otherwise. A vacancy lies at that O site of the perfect film which is left over when all O are matched to those by the least movement, so it can move while trapped electrons stay on some of the same metals. An ionised one often settles at another site, and its main level then includes that move. Annealing, which wasn't done, would let an ionised one find lower sites and the glass close up further about it, and so raise its levels. Where no other start held two electrons, some moved metals or an O by 1 to 3 Å to make room for them, and how fast such a form arises is unknown. A formation energy has the Fermi level at the conduction edge, counts O from ½O₂ and H from ½H₂ at rest, and has Kumagai and Oba's correction for a charge's images. A level (q/q′) is the Fermi level at which those charges tie. Levels are counted from the same method's conduction edge in the perfect cell, with its atoms at rest, so a negative one is in the gap and a positive one in the band. That edge is at Γ, from a 2×2×2 mesh. Electrons that spread over more than a quarter of the atoms are the band's, and give no value. Atoms' shares and charges, lengths and harmonic wavenumbers are r²SCAN's. A free energy adds the ideal gas and three modes for each atom that comes or goes, and no other change in the film's vibrations or edges. To see whether the glass itself had relaxed, each full shell's form was undone, with any missing O put back in the best of up to 25 holes. A form one hop away wasn't, and may include such a gain. It's the end of one of the lowest few hops, and others may end lower. A metal counts as bonded to O and to H within 2.6 and 2.35 Å for Sn. A bond to O is broken or made if it passes that by 0.15 Å on both sides. Coordinates are in Å from the O, the vacant site, the H or the middle of two H.", "film's_making": "The film is modelled by 6 cubic and periodic cells of 156 atoms, with no surface and no hydrogen of their own. They're fully oxidised (Sn at +4), so no cation dopes them, and they have no carriers. A learned potential cooled each from a melt, at 30 K/ps from 1,900 to 700 K, at no pressure. r²SCAN relaxed the cells to zero pressure, though a cube keeps a shear stress, mostly of 1 to 2 GPa, and aged them: it put a vacancy (neutral, and +2) or a proton at each O, or a hydride beside each metal atom, relaxed, undid that and relaxed again, and kept forms that were over 0.04 eV lower with no O–O or metal–metal bond. A wider search can still find lower ones. A sputtered or ALD film isn't made so, and its structure may differ.", "known_errors": "A random sample of defects was repeated, across some tens of amorphous oxides of In or Sn with various other cations. At the same structures, 34 r²SCAN levels differed in VASP by 0.03 eV, and 70 formation energies by 0.05 (root mean squares; 2 and 4% of the gap). From each method's conduction edge, 136 levels lay on average 0.53 eV higher in r²SCAN than in the RPA with G₀W₀'s edge, and 0.38 higher in HSE06 (20 and 14% of G₀W₀'s gap). DD-PBE0's and HISS's differed from the RPA's by 2 and 4% of it (root mean squares), though their gaps are 19 and 23% wider. None of those was a one-electron level, or that of a hydroxyl's own search. The following tests are of the same methods in amorphous In–Ga–Zn oxides, and not in this film. At 34 sites r²SCAN's search was repeated with twice the effort and another seed. Of their 60 forms, 49 kept their energy within 0.05 eV. Seven came out lower, by up to 0.4 eV (about 30% of r²SCAN's gap), and four higher, by up to 0.75. Forms in five compositions were relaxed again in cells eight times as large, in r²SCAN at the lower cutoff and with no new search. Some bare vacancies then gave their electrons to the band, and fell by 0.4 to 1.5 eV (30% of r²SCAN's gap or more), so the small cell can hold forms that a film wouldn't. They were all three neutral ones whose filled level lay within 0.3 eV of the conduction edge, three of 13 from there to 0.7, and seven of nine at +1 within 0.6, but none of 13 deeper forms. With electrons kept at the defect, 39 levels moved by 0.05 eV (root mean square; 4% of that gap), and 81 formation energies by 0.06, but 20 others, in which more than five atoms move over 0.5 Å, by 0.18 (15%). Where the ionised vacancy barely stays at its site, how far it settles depends on the search. ", "lab_check": "Nothing that this method gives for defects in this film has been checked against measurements. Against six measured amorphous oxides with Sn or Mg, HSE06's gaps were on average 31% too narrow, and HISS's and DD-PBE0's 12 and 15% off (root mean squares). What follows is of the same method in oxides of In, Ga and Zn alone. We found no measured thermodynamic level or formation energy of this defect in an amorphous film, so those and their trends with composition are unchecked. In crystalline ZnO, each method makes the vacancy deep, with no stable +1 charge, as is observed. Its filled level's depth there was 32% (1.0 eV) less than its absorption peak's energy in HSE06, which misses our bar of 0.8 eV, and 9 to 11% less in DD-PBE0 and HISS. With no bar set, 53 neutral vacancies' filled levels in amorphous InGaZnO₄ were compared with the mean optical depths of states in two sorts of transistor, which were put down to vacancies only by comparison with DFT. On average HSE06's were 17 and 31% too shallow, DD-PBE0's 36 and 13% too deep, and HISS's within 15%. HSE06's gap of amorphous InGaZnO₄ is 21% under measured ones, and DD-PBE0's and HISS's are 8 to 9% over.", "cell": {"atoms": "Sn52 O104", "side_Å": 12.63, "film's_density_g/cm³": 6.41}, "site": "cell 2, site 63 (Sn3), an O that was chosen at random, apart from its cell's others", "that_O_in_the_perfect_film": {"its_metals_(and_how_many_O_each_has)": "Sn at 1.99 Å (6 O), Sn at 2.11 Å (5 O), Sn at 2.16 Å (6 O)", "Bader_charge_e": -1.28, "electron's_potential_energy_over_the_mean_at_O_eV": 0.04, "atoms_within_3.5_Å_xyz": "O 0.00 0.00 0.00; Sn -1.34 1.41 -0.41; Sn -0.22 -1.93 -0.81; Sn 1.72 1.31 -0.06; O 1.34 1.00 1.93; O 0.47 2.05 -1.49; O 0.18 -0.87 -2.51; O 1.00 -2.37 0.74; O -1.96 -2.04 0.07; O 2.83 -0.40 0.38; O -2.87 0.48 0.57; O -0.82 2.65 1.22; Sn 1.86 -0.94 2.20; O -2.02 0.94 -2.39; Sn -2.57 -1.24 1.71"}, "cell's_gap_eV": {"r²SCAN": 0.89, "HSE06": 1.85, "DD-PBE0": 2.64, "HISS": 2.8, "HSE06, relaxed": 1.91}, "calculated_static_permittivity_in_the_correction": 13.4, "charges": [{"charge": "+2", "starting_structures": "21, of which 21 went to another place or bonding", "has_settled_at_another_O_site": {"its_metals_(and_how_many_O_each_has)": "Sn at 1.93 Å (5 O), Sn at 1.96 Å (5 O)", "Bader_charge_e": -1.25, "electron's_potential_energy_over_the_mean_at_O_eV": 1.17}, "from_the_chosen_site_Å": 2.83, "film's_change": {"furthest_move": "O by 1.67 Å", "move_over_0.5_Å": "2 O", "bonds_made": "2 Sn–O"}, "atoms_within_3.5_Å_xyz": "O 1.01 1.34 0.11; O 0.67 -1.46 -0.92; Sn -0.46 0.93 1.63; Sn 2.00 -0.08 -1.04; O -0.05 -0.84 2.55; O -2.43 0.56 1.15; O -1.02 2.63 0.62; O 3.01 -0.32 0.66; Sn 0.60 3.38 -0.36", "formation_energy_eV": {"r²SCAN": 0.53, "HSE06": 0.69, "DD-PBE0": 1.41, "HISS": 1.85, "HSE06, relaxed": 0.78}, "of_which_the_images'_correction_in_r²SCAN_eV": 0.37}, {"charge": "+1", "starting_structures": "2, of which 1 gave electrons to the conduction band", "trapped_electrons": {"of_the_highest_filled_level": "Sn with 4 O has 32% (and gains 0.63 e)"}, "film's_change": {"furthest_move": "Sn by 2.60 Å", "move_over_0.5_Å": "2 Sn and 1 O", "bonds_broken": "3 Sn–O", "bonds_made": "2 Sn–O"}, "trapped_electrons'_Kohn–Sham_level_eV": {"r²SCAN": -0.59, "HSE06": -1.11, "DD-PBE0": -1.85, "HISS": -1.73, "HSE06, relaxed": -1.19}, "formation_energy_eV": {"r²SCAN": 4.98, "HSE06": 4.88, "DD-PBE0": 5.27, "HISS": 5.83, "HSE06, relaxed": 4.93}, "of_which_the_images'_correction_in_r²SCAN_eV": 0.09}, {"charge": "0", "starting_structures": "72, of which 53 gave electrons to the conduction band and 7 went to another place or bonding", "trapped_electrons": {"of_the_highest_filled_level": "Sn with 3 O has 33% (and gains 1.10 e)"}, "film's_change": {"furthest_move": "Sn by 2.66 Å", "move_over_0.5_Å": "2 Sn and 2 O", "bonds_broken": "3 Sn–O", "bonds_made": "1 Sn–O"}, "atoms_within_3.5_Å_xyz": "O -1.19 -1.20 0.15; O 1.05 0.89 1.72; Sn 1.68 1.49 -0.10; Sn 0.17 -2.24 -0.98; O 0.62 1.77 -1.67; O 0.22 -0.87 -2.43; O 2.68 -0.36 0.27; O 1.08 -2.40 0.76; Sn 1.86 -0.91 2.16; Sn -2.63 -0.77 -1.35; O -0.69 2.73 1.29; O -3.06 0.33 0.41; Sn -2.49 -1.14 1.75; O -2.01 0.91 -2.52", "trapped_electrons'_Kohn–Sham_level_eV": {"r²SCAN": -0.47, "HSE06": -1.02, "DD-PBE0": -1.75, "HISS": -1.58, "HSE06, relaxed": -1.13}, "formation_energy_eV": {"r²SCAN": 4.83, "HSE06": 4.48, "DD-PBE0": 4.51, "HISS": 4.96, "HSE06, relaxed": 4.47}}], "level_(+2/0)_from_the_conduction_edge_eV": {"r²SCAN": 2.15, "HSE06": 1.89, "DD-PBE0": 1.55, "HISS": 1.56, "HSE06, relaxed": 1.85}, "stable_charge_at_the_conduction_edge,_before_any_hop": {"r²SCAN": "+2", "HSE06": "+2", "DD-PBE0": "+2", "HISS": "+2", "HSE06, relaxed": "+2"}, "those_methods_agree_on_it": true, "levels_with_every_charge_at_the_chosen_site_eV": {"(+1/0)": {"r²SCAN": -0.16, "HSE06": -0.41, "DD-PBE0": -0.76, "HISS": -0.86, "HSE06, relaxed": -0.46}}, "notes": ["At charge +1, in r²SCAN, the highest filled level lies over the conduction edge or within 0.6 eV of it, so in a larger cell the band may take its electrons.", "At charge 0, the first starts gave no form, so further ones moved metals or an O by 1 to 3 Å, and how fast this one arises is unknown.", "At charge 0, a start in which the vacancy went to another site lay 2.0 eV lower in the search."], "note_on_the_runs": "A run of rough relaxations has up to four, with the time of all and the steps of the longest.", "run_times": ["rough r²SCAN relaxations of a search, in our DFT code, 37 runs (155 to 156 atoms): 72 to 2,832 s each on 4 vCPUs (AMD EPYC, Intel Xeon).", "relaxations with a learned potential, and not DFT (155 atoms): 7 s on one shared H100.", "r²SCAN relaxation and single point, in our DFT code, 4 runs (155 to 156 atoms): 195 to 755 s each on 8 vCPUs (AMD EPYC, Intel Xeon).", "single points in HSE06, DD-PBE0, HISS, with the search for lower states, in our DFT code, 4 runs (155 to 156 atoms): 34 to 134 s each on one H100.", "HSE06 relaxation and single point, in our DFT code, 4 runs (155 to 156 atoms): 22 to 57 s each on one H100.", "the molecule O₂ in each method, in our DFT code (2 atoms): 82 s on one H200.", "r²SCAN force constants by finite differences, in our DFT code (156 atoms): 416 s on 8 vCPUs (Intel Xeon).", "single points in r²SCAN, HSE06, DD-PBE0, HISS, with the search for lower states, in our DFT code (156 atoms): 4,102 s on 32 vCPUs (Intel Xeon).", "single points in HSE06, with the search for lower states, in our DFT code (156 atoms): 39 s on one H100."]}